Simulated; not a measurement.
{"formula": "Na3Cu(CO3)(PO4)", "space_group": "P2_1/m", "property": "magnetic ground state among collinear orders", "method": {"name": "r²SCAN", "program": "dft", "known_error": "On insulators without a U in our tests, it told rightly whether a magnet has a net moment or is an antiferromagnet in 124 of 135, missed measured ordered moments by 0.4 μB on average, and gave an order to 9 of 22 that really have none. Its competing phases and elements may have used any of our builds. Put on one zero, their energies agreed within 0.13 meV per atom in nine of ten, but about one magnetic run in fifty ended in another state."}, "notes": ["The moments are spins alone, and a site's is that within a sphere whose radius is about 0.4 of its atom's shortest bond.", "A label such as O3 counts that element's sites, in the structure's order."], "caution": "Some of these results are doubtful; see the notes after them.", "values": {"magnetic_order": "antiferromagnetic", "kind_of_order_is_decided_in_this_method": true, "net_moment_μB_per_formula_unit": 0.0, "site_moments_μB": {"Cu": [0.69, -0.69], "O3": [0.05, -0.05], "O5": [0.06, -0.06], "O6": [0.04, -0.04]}, "list_of_orders": [{"order": "the ground state's order (spins opposed in half of the Cu–Cu pairs at 4.79 Å, half at 4.94 Å, none at 5.13 Å and half at 7.51 Å)", "energy_meV_per_magnetic_atom": -13.7}, {"order": "spins opposed in half of the Cu–Cu pairs at 4.79 Å, half at 4.94 Å, all at 5.13 Å and half at 7.51 Å", "energy_meV_per_magnetic_atom": -13.4}, {"order": "spins opposed in all of the Cu–Cu pairs at 4.79 Å, all at 4.94 Å, none at 5.13 Å and none at 7.51 Å", "energy_meV_per_magnetic_atom": -2.7}, {"order": "spins opposed in all of the Cu–Cu pairs at 4.79 Å, all at 4.94 Å, none at 5.13 Å and all at 7.51 Å", "energy_meV_per_magnetic_atom": -2.7}, {"order": "parallel spins", "energy_meV_per_magnetic_atom": 0}]}, "structure": {"cell": {"a": 5.132, "b": 6.434, "c": 9.009, "beta": 91.37}, "sites": [["Na", "2e", 0.223, 0.25, 0.0902], ["Na", "4f", 0.2425, 0.4991, 0.7386], ["Cu", "2e", 0.7699, 0.25, 0.6437], ["C", "2e", 0.7161, 0.25, 0.941], ["P", "2e", 0.3185, 0.25, 0.4199], ["O", "2e", 0.185, 0.25, 0.5682], ["O", "2e", 0.484, 0.25, 0.8879], ["O", "2e", 0.6206, 0.25, 0.4441], ["O", "2e", 0.7637, 0.25, 0.0817], ["O", "2e", 0.9132, 0.25, 0.8523], ["O", "4f", 0.245, 0.0597, 0.3215]], "relaxed_in": "r²SCAN", "starting_structure": "a calculated one from the Materials Project"}, "ground_state": {"method": "r²SCAN", "program": "dft", "energy_above_hull_meV_per_atom": 0}, "notes_on_the_results": {"notes": ["By their coarse meshes of k-points, the list's energies can be several meV off.", "Learned potentials relaxed some other structures of this formula and put them higher, and DFT didn't calculate them, so one may still be lower.", "Spins are opposed in half of the Cu–Cu pairs at 4.79 Å and in half at 4.94 Å. The spins form alternating (012) layers, 3.7 Å apart.", "This is the lowest state found from 11 collinear starts. The list's distances and energies, per Cu, are from rougher runs with fewer k-points, on the structure relaxed from parallel spins. With the full k-points, and relaxed only where that promised a gain, this state lies 13.7 meV per Cu below parallel spins. Relaxing this order promised next to no gain, so its structure is the one to which the parallel start relaxed. The list leaves out further states, from −2.5 up.", "Without a U, the gap in r²SCAN of a compound with moments on an open d shell can be several times too narrow."]}}